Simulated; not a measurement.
{"material": "amorphous SiO₂/largely crystalline HfO₂ with an oxide layer of 75% Dy and 25% Ta", "family": "dipole layers between amorphous silica and largely crystalline hafnia", "design": {"dopant": "Dy", "codopant": "Ta", "share": 25}, "added_cations_1e14_per_cm2": {"Dy": 5.44, "Ta": 1.81}, "method": "Learned potentials made this structure. NEP89 quenched the two films, and PET-MAD relaxed them, and then, with every mass set to 25 u, melted the middle of the stack at 5000 K, held it at 3200 K for 4.5 ps, cooled it to 1400 K in 9 ps and then to 100 K, and relaxed it. r²SCAN in our DFT code at 500 eV (PAW, Γ point, dipole correction) then relaxed it for up to 12 steps, towards 0.12 eV/Å. Atoms tagged 0 stayed where the potentials put them, and those tagged 2 moved as one body. The undoped stacks' and crystalline oxides' values were calculated beforehand in our DFT code, with the same PAW files. A threshold shift is the vacuum step of a blank, which is the same stack with a layer of HfO₂, less this stack's. The learned potential is poor for open 4f shells, so it melted Y in place of Dy, and only the DFT relaxation tells the two apart. There Dy is trivalent, with its 4f electrons held in the core, so their levels are left out of the gap.", "check_against_measurements": "This method missed its check: for six elements, differences between mean shifts were 0.32 V off, where 0.25 was allowed and predicting no change gives 0.44. That supports a large change's direction, and not its size. The other quantities are unchecked. Measured with Dy alone, in other stacks: about −0.25 V from a 1 nm cap, of which an unknown share reached the interface (Van Elshocht et al., Journal of Vacuum Science and Technology B 27, 209, 2009).", "limits": "There is no silicon channel, gate metal or fixed charge, and the layer was put at the interface by hand. The potentials have no explicit long-range electrostatics. PET-MAD's energies favour large dipoles more than r²SCAN's do, so it probably exaggerates differences between layers. The slab's free faces can set its gap. The melt's height is fixed by an assumed volume for each oxide, which the added thickness mostly repeats.", "note": "This is one small glass. Its step scatters from glass to glass by 0.6 to 1.2 V, depending on the layer, so only the mean of many is a prediction. A state's shares are as our DFT code divides it among the atoms, and another division would give other shares.", "caution": "Some of these results are doubtful; see the notes after them.", "zero_of_the_shifts": "The blank only adds HfO₂ to HfO₂, which should shift nothing, yet its vacuum step lies 0.26 ± 0.05 V from that of the stack with no layer, for an unknown cause. So the zero of these shifts is unsure by about that much, and those from the blank were mostly more negative than the measured ones.", "threshold_shift_of_all_cells_V": {"mean": -0.302, "standard_error": 0.072, "cells": 127, "mean_from_the_stack_with_no_layer": -0.039}, "r2SCAN": {"vacuum_step_hafnia_less_silica_eV": -0.909, "slab_gap_eV": 4.496, "highest_filled_state_shares": {"O": 0.95, "Si": 0.0, "Hf": 0.05, "Dy": 0.0, "Ta": 0.0}, "lowest_empty_state_shares": {"O": 0.39, "Si": 0.0, "Hf": 0.58, "Dy": 0.01, "Ta": 0.03}, "threshold_shift_V": -0.505, "largest_force_left_eV_per_angstrom": 0.086, "dopants": {"Dy": {"effective_coordination_number": 4.81, "oxygen_bond_angstrom": 2.225, "share_of_its_oxygens_on_Si": 0.44, "share_of_its_oxygens_on_Hf": 0.52}, "Ta": {"effective_coordination_number": 5.13, "oxygen_bond_angstrom": 1.935, "share_of_its_oxygens_on_Si": 0.18, "share_of_its_oxygens_on_Hf": 0.55}}, "Si_O_Si_bridges": 41, "oxygens_on_one_Si": 14, "O_O_bonds": 0}, "structure_from_the_learned_potentials": {"cell_angstrom": [10.5, 10.5, 30.0], "elements": "O O O O O Si Si O Si Si Si O Si Si O O O Si O Si Si O O Si Si Si O O O O O Si O O O O O O O O Si O O O Si O O O O O O O O Si O O O Si Si O Si Si Si O Si O Si O O O O O Hf O O O Hf O Hf O O O O O O O Hf O O O Hf Hf O O O O Hf O O O O O O Hf Hf O Hf O Hf O O Hf O O Hf Hf O O Hf O Hf O Hf O Hf O Hf O O Hf O Hf O O Hf O O O O O O O Hf Hf O Dy O O O Ta O O O Dy Ta O Dy O O O Dy Dy O Dy O O", "tags": "1010110000001111001011010011000100110011101000010101110010110100101101102112222212121122122122212121111111122221112221122112111222121212212112111111111111111111111111", "positions_angstrom": [[9.526, 7.456, 10.787], [6.463, 9.793, 5.49], [8.504, 5.84, 12.692], [7.145, 3.904, 5.871], [6.008, 3.452, 13.258], [9.28, 0.819, 9.23], [5.062, 9.721, 6.328], [4.737, 3.018, 6.414], [2.286, 0.317, 6.408], [1.471, 7.931, 7.676], [6.609, 5.971, 8.763], [3.157, 4.156, 8.144], [2.727, 5.853, 11.956], [8.629, 6.116, 11.113], [1.134, 8.091, 9.25], [3.374, 7.268, 11.636], [5.326, 6.929, 8.388], [5.747, 4.28, 6.606], [3.474, 9.644, 12.853], [3.699, 2.698, 7.604], [0.122, 8.638, 10.394], [4.643, 2.374, 11.356], [3.79, 0.089, 5.772], [4.507, 3.322, 12.667], [8.681, 3.822, 6.439], [6.807, 9.943, 8.757], [9.801, 9.976, 9.975], [1.858, 1.07, 15.045], [4.597, 8.189, 6.218], [6.177, 4.528, 8.156], [0.676, 4.201, 8.783], [3.693, 1.758, 10.216], [8.748, 3.639, 8.058], [8.982, 10.395, 5.551], [1.489, 5.843, 12.978], [7.001, 6.187, 10.371], [1.889, 9.407, 7.119], [8.011, 6.479, 8.042], [9.733, 2.203, 9.975], [7.658, 0.806, 9.125], [2.138, 4.116, 9.423], [4.516, 2.015, 8.822], [7.495, 6.931, 15.738], [9.978, 0.842, 7.767], [9.97, 1.032, 6.151], [5.452, 10.163, 7.867], [8.366, 7.775, 5.728], [2.345, 2.676, 10.142], [2.732, 6.909, 7.424], [1.15, 9.114, 11.563], [0.962, 0.732, 5.543], [7.672, 4.396, 15.512], [3.187, 0.228, 10.524], [2.321, 10.205, 11.845], [9.45, 2.54, 5.792], [2.49, 1.681, 7.281], [1.72, 9.35, 19.918], [7.912, 9.303, 6.069], [1.848, 2.015, 13.717], [6.45, 9.197, 10.092], [9.066, 6.73, 6.783], [1.643, 1.569, 16.57], [4.341, 6.862, 7.079], [4.889, 5.607, 6.174], [8.194, 5.636, 16.486], [9.337, 5.275, 6.101], [9.732, 3.695, 9.329], [3.388, 2.591, 13.597], [0.046, 7.358, 7.113], [2.305, 5.284, 10.478], [9.227, 4.792, 10.402], [7.828, 9.237, 7.703], [9.62, 9.407, 22.97], [9.938, 7.574, 18.725], [6.629, 3.992, 19.983], [0.232, 0.658, 22.691], [6.951, 7.657, 24.061], [5.8, 2.407, 24.5], [4.36, 2.405, 22.981], [2.992, 9.399, 24.443], [4.156, 9.354, 20.871], [0.548, 5.908, 24.506], [9.848, 5.734, 16.207], [5.8, 5.911, 24.5], [6.576, 0.548, 20.019], [9.197, 5.822, 20.815], [6.952, 4.158, 24.066], [2.99, 5.902, 24.454], [9.783, 0.307, 18.904], [0.233, 4.156, 22.694], [9.617, 2.408, 22.973], [2.818, 0.685, 20.256], [2.955, 0.656, 22.495], [5.48, 4.155, 22.684], [2.991, 2.398, 24.459], [0.177, 2.274, 16.642], [9.618, 5.908, 22.969], [1.75, 0.37, 17.645], [0.548, 2.405, 24.51], [5.501, 2.794, 17.283], [9.404, 2.484, 20.883], [4.349, 6.957, 14.906], [9.256, 9.41, 20.9], [0.514, 9.332, 18.086], [0.612, 5.935, 17.928], [4.116, 7.897, 18.708], [8.625, 7.637, 20.28], [5.482, 7.654, 22.675], [4.363, 5.904, 22.98], [2.958, 7.643, 22.495], [8.239, 2.411, 24.438], [2.892, 7.676, 20.36], [1.606, 1.001, 12.473], [4.265, 2.385, 20.866], [1.7, 7.653, 24.08], [1.698, 4.152, 24.086], [8.208, 4.157, 22.481], [9.655, 9.801, 16.619], [3.496, 7.303, 16.761], [8.208, 0.662, 22.481], [6.949, 0.658, 24.064], [1.814, 2.399, 20.123], [8.532, 0.78, 20.356], [8.239, 9.408, 24.431], [8.694, 4.066, 19.806], [4.127, 4.047, 18.953], [2.765, 4.101, 20.403], [2.955, 4.145, 22.502], [0.549, 9.405, 24.507], [4.365, 9.404, 22.972], [4.277, 0.664, 18.894], [1.7, 0.653, 24.082], [0.727, 3.155, 13.776], [0.236, 7.658, 22.686], [5.676, 2.349, 19.253], [5.8, 9.407, 24.494], [8.24, 5.911, 24.433], [6.549, 9.5, 17.525], [8.21, 7.655, 22.479], [4.156, 5.98, 20.866], [8.0, 2.228, 18.677], [5.478, 0.657, 22.679], [5.514, 9.489, 19.132], [9.129, 1.277, 17.204], [4.037, 4.881, 12.405], [5.315, 7.757, 11.056], [7.851, 5.483, 18.086], [2.747, 2.703, 16.861], [1.843, 5.94, 19.725], [3.965, 4.136, 16.916], [7.846, 1.091, 15.737], [1.601, 7.78, 17.356], [4.926, 5.875, 17.268], [6.119, 5.754, 14.185], [4.517, 8.824, 14.214], [4.742, 4.238, 15.258], [5.739, 5.87, 19.236], [2.388, 5.417, 16.872], [6.733, 7.835, 19.8], [5.908, 9.959, 14.595], [6.378, 2.568, 15.262], [10.317, 5.024, 13.96], [3.603, 9.098, 15.843], [7.626, 9.235, 15.79], [5.878, 7.724, 13.088], [10.303, 4.338, 18.7]]}, "structure_after_r2SCAN": {"cell_angstrom": [10.5, 10.5, 30.0], "elements": "O O O O O Si Si O Si Si Si O Si Si O O O Si O Si Si O O Si Si Si O O O O O Si O O O O O O O O Si O O O Si O O O O O O O O Si O O O Si Si O Si Si Si O Si O Si O O O O O Hf O O O Hf O Hf O O O O O O O Hf O O O Hf Hf O O O O Hf O O O O O O Hf Hf O Hf O Hf O O Hf O O Hf Hf O O Hf O Hf O Hf O Hf O Hf O O Hf O Hf O O Hf O O O O O O O Hf Hf O Dy O O O Ta O O O Dy Ta O Dy O O O Dy Dy O Dy O O", "tags": "1010110000001111001011010011000100110011101000010101110010110100101101102112222212121122122122212121111111122221112221122112111222121212212112111111111111111111111111", "positions_angstrom": [[9.556, 7.488, 10.772], [6.463, 9.793, 5.49], [8.544, 5.91, 12.679], [7.145, 3.904, 5.871], [5.999, 3.675, 13.273], [9.266, 0.836, 9.224], [5.062, 9.721, 6.328], [4.737, 3.018, 6.414], [2.286, 0.317, 6.408], [1.471, 7.931, 7.676], [6.609, 5.971, 8.763], [3.157, 4.156, 8.144], [2.721, 6.013, 11.871], [8.66, 6.148, 11.096], [1.147, 8.13, 9.249], [3.318, 7.441, 11.497], [5.326, 6.929, 8.388], [5.747, 4.28, 6.606], [3.388, 9.763, 12.976], [3.699, 2.698, 7.604], [0.139, 8.688, 10.389], [4.703, 2.55, 11.337], [3.79, 0.089, 5.772], [4.526, 3.541, 12.619], [8.681, 3.822, 6.439], [6.807, 9.943, 8.757], [9.775, 9.991, 9.962], [1.932, 1.32, 15.019], [4.597, 8.189, 6.218], [6.177, 4.528, 8.156], [0.676, 4.201, 8.783], [3.735, 1.846, 10.254], [8.748, 3.639, 8.058], [8.982, 10.395, 5.551], [1.509, 5.972, 12.924], [7.026, 6.187, 10.364], [1.889, 9.407, 7.119], [8.011, 6.479, 8.042], [9.722, 2.214, 9.977], [7.644, 0.815, 9.115], [2.14, 4.157, 9.42], [4.516, 2.015, 8.822], [7.566, 7.164, 15.726], [9.978, 0.842, 7.767], [9.97, 1.032, 6.151], [5.452, 10.163, 7.867], [8.366, 7.775, 5.728], [2.374, 2.745, 10.177], [2.732, 6.909, 7.424], [1.135, 9.23, 11.561], [0.962, 0.732, 5.543], [7.725, 4.634, 15.526], [3.242, 0.328, 10.618], [2.304, 10.315, 11.891], [9.45, 2.54, 5.792], [2.49, 1.681, 7.281], [1.864, 9.604, 19.935], [7.912, 9.303, 6.069], [1.827, 2.211, 13.662], [6.446, 9.18, 10.08], [9.066, 6.73, 6.783], [1.711, 1.804, 16.546], [4.341, 6.862, 7.079], [4.889, 5.607, 6.174], [8.271, 5.881, 16.491], [9.337, 5.275, 6.101], [9.733, 3.704, 9.328], [3.319, 2.874, 13.477], [0.046, 7.358, 7.113], [2.288, 5.367, 10.428], [9.244, 4.817, 10.393], [7.828, 9.237, 7.703], [9.744, 9.663, 23.019], [10.059, 7.818, 18.786], [6.735, 4.256, 20.008], [0.357, 0.913, 22.739], [7.076, 7.912, 24.11], [5.924, 2.663, 24.549], [4.485, 2.661, 23.03], [3.116, 9.654, 24.492], [4.284, 9.605, 20.916], [0.672, 6.163, 24.555], [9.924, 5.961, 16.222], [5.925, 6.166, 24.549], [6.709, 0.773, 20.032], [9.305, 6.075, 20.862], [7.077, 4.413, 24.115], [3.115, 6.158, 24.503], [9.895, 0.558, 18.948], [0.358, 4.411, 22.742], [9.742, 2.663, 23.022], [2.968, 0.939, 20.318], [3.079, 0.911, 22.544], [5.605, 4.411, 22.733], [3.116, 2.653, 24.508], [0.24, 2.502, 16.626], [9.743, 6.163, 23.018], [1.832, 0.592, 17.598], [0.673, 2.66, 24.559], [5.598, 3.037, 17.303], [9.515, 2.74, 20.926], [4.345, 7.155, 14.919], [9.387, 9.662, 20.95], [0.621, 9.575, 18.125], [0.696, 6.19, 17.968], [4.238, 8.114, 18.756], [8.738, 7.896, 20.342], [5.606, 7.909, 22.724], [4.488, 6.159, 23.029], [3.082, 7.899, 22.543], [8.364, 2.667, 24.487], [3.019, 7.92, 20.414], [1.574, 1.126, 12.477], [4.409, 2.64, 20.908], [1.825, 7.908, 24.128], [1.823, 4.408, 24.135], [8.332, 4.413, 22.53], [9.719, 10.037, 16.683], [3.592, 7.55, 16.81], [8.332, 0.917, 22.53], [7.073, 0.914, 24.112], [1.959, 2.651, 20.171], [8.655, 1.028, 20.405], [8.364, 9.664, 24.48], [8.801, 4.315, 19.866], [4.24, 4.298, 18.981], [2.897, 4.356, 20.451], [3.08, 4.401, 22.551], [0.674, 9.661, 24.556], [4.489, 9.659, 23.021], [4.395, 0.913, 18.932], [1.825, 0.909, 24.13], [0.656, 3.3, 13.72], [0.36, 7.914, 22.734], [5.811, 2.597, 19.273], [5.925, 9.663, 24.542], [8.364, 6.167, 24.482], [6.608, 9.695, 17.526], [8.335, 7.911, 22.527], [4.281, 6.229, 20.908], [8.097, 2.477, 18.728], [5.603, 0.913, 22.728], [5.632, 9.726, 19.169], [9.215, 1.504, 17.249], [4.097, 5.109, 12.292], [5.342, 7.715, 11.053], [7.93, 5.734, 18.084], [2.811, 2.934, 16.869], [1.961, 6.202, 19.762], [4.035, 4.361, 16.954], [7.885, 1.312, 15.824], [1.686, 8.036, 17.33], [5.027, 6.104, 17.258], [6.136, 5.954, 14.253], [4.595, 9.01, 14.23], [4.772, 4.438, 15.276], [5.847, 6.129, 19.231], [2.475, 5.647, 16.947], [6.858, 8.089, 19.837], [6.034, 10.112, 14.512], [6.463, 2.812, 15.284], [10.342, 5.202, 13.968], [3.826, 9.339, 15.926], [7.721, 9.488, 15.794], [5.859, 7.845, 13.074], [10.392, 4.595, 18.734]]}, "notes_on_the_results": {"known_limit": "Where our DFT code holds a lanthanide's 4f shell in the core, it uses pslibrary's PAW files with an added f projector. That projector was set by agreement with VASP, so a repeat in VASP isn't wholly independent. "}, "run_times": ["melt and quench of 2 cells with the learned potential PET-MAD, 64 runs (166 atoms): 2,088 to 6,981 s each on 4 vCPUs (AMD EPYC, Intel Xeon).", "r²SCAN relaxation in our DFT code, 127 runs (166 atoms): 126 to 1,321 s each on 16 vCPUs (AMD EPYC, Intel Xeon).", "HSE06 single point in our DFT code, 4 runs (166 atoms): 553 to 970 s each on 16 vCPUs (AMD EPYC, Intel Xeon)."]}